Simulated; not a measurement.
{"formula": "MnIn2GaO6", "space_group": "P1", "property": "magnetic ordering temperature, exchange couplings and magnons", "method": {"name": "r²SCAN+U (U = 1.7 eV on Mn) fit to collinear orders' energies, with a classical Monte Carlo", "program": "The DFT code and UppASD 6.0.2", "known_error": "On oxides and fluorides with a U it was mostly too low, and came within a quarter of the measured ordering temperature for 7 of 9 in our first test but only 1 of 11 in a second, where it gave 0.1 to 2 times the measured one, and it was far too high for a ferromagnetic iodide."}, "notes": ["These values belong to the calculated collinear order, which may well not be the real one, and another order would have others.", "The couplings are from the energies of collinear orders, with the relaxed crystal held. 38 runs were made, in cells of up to 40 atoms. The k-meshes have 24 to 60 points.", "The model leaves out anisotropy, which can hold a collinear order against a small gain.", "The Curie–Weiss temperature is much rougher than an ordering temperature, and can have the wrong sign where couplings compete.", "A coupling's neighbours are the number of such pairs that an atom of its first site has, on average.", "With the same couplings, quantum spins S would have mean-field and Curie–Weiss temperatures (S + 1)/S times as large as these classical ones.", "With a U the couplings and magnons may still be too strong. Classical spins order too low, which can hide that in the temperature.", "The remaining notes are on the crystal's structure and ground state.", "In our tests on oxides, the gap in r²SCAN with a U missed measured ones by 0.5 eV on average, and was about as often too wide as too narrow.", "r²SCAN+U can choose the wrong magnetic order, or give one to a crystal that really has none."], "caution": "Some of these results are doubtful; see the notes after them.", "structure": {"cell": {"a": 5.204, "b": 5.278, "c": 5.481, "alpha": 62.02, "beta": 89.69, "gamma": 61.61}, "sites": [["Mn", "1a", 0, 0, 0], ["In", "1a", 0.2127, 0.5654, 0.6409], ["In", "1a", 0.7158, 0.563, 0.1394], ["Ga", "1a", 0.4979, 0.9966, 0.4933], ["O", "1a", 0.1308, 0.0841, 0.2827], ["O", "1a", 0.2781, 0.0815, 0.7964], ["O", "1a", 0.402, 0.4488, 0.3183], ["O", "1a", 0.6161, 0.5213, 0.776], ["O", "1a", 0.7864, 0.837, 0.2881], ["O", "1a", 0.8882, 0.8326, 0.8006]], "relaxed_in": "r²SCAN+U (U = 1.7 eV on Mn)", "starting_structure": "a calculated one from the Alexandria database"}, "values": {"neel_temperature_K": null, "mean_field_temperature_K": null, "curie_weiss_temperature_K": 11, "model_keeps_the_order": false, "magnon_bandwidth_meV": null, "mean_spins_with_what_they_induce_μB": {"Mn": 4.0}, "chief_couplings": [{"pair": "Mn–Mn", "distance_Å": 5.2, "neighbours": 2, "spins": "parallel", "J_meV": 0.43}, {"pair": "Mn–Mn", "distance_Å": 5.28, "neighbours": 2, "spins": "opposed", "J_meV": 0.08}, {"pair": "Mn–Mn", "distance_Å": 5.37, "neighbours": 2, "spins": "opposed", "J_meV": -0.71}, {"pair": "Mn–Mn", "distance_Å": 5.48, "neighbours": 2, "spins": "opposed", "J_meV": 0.35}, {"pair": "Mn–Mn", "distance_Å": 5.55, "neighbours": 2, "spins": "parallel", "J_meV": 0.91}, {"pair": "Mn–Mn", "distance_Å": 5.66, "neighbours": 2, "spins": "parallel", "J_meV": 0.34}, {"pair": "Mn–Mn", "distance_Å": 7.58, "neighbours": 2, "spins": "opposed", "J_meV": 0.05}, {"pair": "Mn–Mn", "distance_Å": 9.0, "neighbours": 2, "spins": "opposed", "J_meV": -0.02}, {"pair": "Mn–Mn", "distance_Å": 9.16, "neighbours": 2, "spins": "opposed", "J_meV": 0.02}]}, "ground_state": {"method": "r²SCAN+U", "program": "dft", "energy_above_hull_meV_per_atom": 57, "magnetic_order": "antiferromagnetic", "kind_of_order_is_decided_in_this_method": false}, "notes_on_the_results": {"notes": ["They are fitted to E = −Σ J e·e over pairs of unit vectors, so a positive J favours parallel spins. There are 16 couplings, out to 9.3 Å, which take in those of longer bonds. Of the couplings, 7 are too small to tell from none, and taken as none. The fit misses the energies by 0.01 meV per spin, where those energies span 3.8 meV per spin.", "All of one atom's couplings add up to: Mn +3.80 meV. In such a sum each counts as positive where it favours this order. In the model, parallel spins lie 0.46 meV per spin above this order, with the structure held.", "Cooled in UppASD, the model ends in a spiral or canted state, 0.07 meV per spin below this order. That gain is 3.6% of the cooled state's energy. In that state the Mn–Mn pairs at 5.37 Å that are opposed in this order have a mean cosine of −0.77, and the Mn–Mn pairs at 5.48 Å that are opposed in this order have a mean cosine of −0.14.", "In a classical Monte Carlo (UppASD) the cooled state orders at 9.1 K, against 15 K in mean field. Since that state isn't the collinear order that was calculated, neither of its temperatures is given as a value.", "The remaining notes are on the crystal's structure and ground state.", "The magnetic order is undecided, since the lowest states are too close to rank with confidence.", "The gap depends on the order: in r²SCAN+U and on the same k-points, another state, with a net moment of 4.0 μB per formula unit, has a gap that is 0.30 eV narrower."]}, "run_times": {"this_property": ["r²SCAN+U single point, 38 runs (spin-polarised): from 10 s (20 atoms, 48 k-points) to 28 s (40 atoms, 3×3×3 k-mesh) on 16 vCPUs (AMD EPYC), summing to 12 min.", "UppASD, classical Heisenberg Monte Carlo temperature scan with the model's ground state (2 spins and 18 couplings per cell, supercells of some thousands of spins): 42 s on 16 vCPUs (AMD EPYC).", "Together these used 3.5 vCPU-hours."]}}